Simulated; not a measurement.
{"property": "capture of carriers at a defect's level", "host": "wurtzite AlN", "formula": "AlN", "space_group": "P6_3mc", "defect": "Ni on a site of Al", "symbol": "Ni_Al", "level": "(+1/0)", "series": ["Capture at the levels of Ni_Al in wurtzite AlN", "Capture at the (+1/0) level of Ni_Al in wurtzite AlN, alone and with a neighbouring defect", "Capture at the (+1/0) level of defects on a site of Al in wurtzite AlN", "Capture at the (+1/0) level of Ni on a cation's site, in several hosts"], "method": "Every value is calculated by DFT, and not measured, in our plane-wave PAW DFT code. Each is under its method's name: the screened hybrid HSE06; DD-r²SCAN, which is r²SCAN with a share of 1/ε∞ = 0.236 of unscreened exact exchange; the middle-range hybrid HISS; or plain r²SCAN, whose gap is too narrow. The cell has 160 sites, on r²SCAN's lattice, with one mean-value k-point and smooth cutoffs centred on 480 eV (HSE06 and HISS) and 510 eV (DD-r²SCAN and r²SCAN). Each charge's start came from a search of many sites, shapes and spins in r²SCAN and HSE06. HSE06 relaxed those starts. To find two states that a downhill path joins, one charge's structure is then given the other charge and relaxed. Each method relaxed both states at those spins, and followed each along the line through the minima, with closed shells kept unpolarised. Lower electronic states were searched for at both minima's structures, and not at the other points. The points take a looser SCF tolerance than the default, which moved a test's energy by under 0.2 meV. Where the carrier leaves its orbital on the defect, the difference of the two curves is extended as a straight line. Levels have Kumagai and Oba's correction (Phys. Rev. B 89, 195205), and count from that method's own band edges. The ions beyond the cell are added, as a second vibration that a point charge displaces, to the relaxation energies, Huang–Rhys factors, light, barriers and cross-sections. Cross-sections follow Alkauskas, Yan and Van de Walle (Phys. Rev. B 90, 075202), on each method's anharmonic curves. All take HSE06's electron–phonon coupling with the bands within 26 meV of the edge, uncorrected for the cell's charge, and a point charge's Sommerfeld factor at HSE06's harmonic mean mass. That analysis is by our own code. There is no spin–orbit coupling, dispersion term, vibrational entropy or narrowing of the gap by vibrations.", "lab_check": {"result": "This kind missed most of the marks that were set before it was compared with measurements. Only its levels passed. The figures are HSE06's, mostly for Si, Ge and GaN, and no gate oxide or silicon nitride was checked.", "levels": "Passed in HSE06 and DD-r²SCAN, and missed in the other two. 55 of 57 were found, and missed by 0.13 eV on average (10% of the gap), and by up to 0.67. DD-r²SCAN's missed by 0.13, HISS's by 0.18 and r²SCAN's by 0.28. Differences within a host missed by 0.14 eV, which is 90% of their mean size, though those over 0.2 eV had the right sign in 93% of pairs. The only three in oxides (Ga₂O₃ and ZnO) were all about 0.4 eV too shallow (34 to 71% of their depth). HSE06's gaps of GaN and AlN are 8% too narrow, and the other hybrids' 5 to 16% too wide. Oxides' gaps may be further off.", "relaxation_energies": "Missed. 20 were too large by 0.17 eV on average (53% of the measured mean), as an offset and not a factor, and the other hybrids' were larger still. In GaN about 0.07 eV of that comes from how the measured ones are defined. Changes within a host were good to 28%, and those over 0.1 eV had the right sign in 96% of pairs. Ten phonon energies were 37% too low, largely as they leave out the ions beyond the cell.", "light": "Missed. All 16 energies were too low, by 0.45 eV on average (17%; DD-r²SCAN's missed by 12% and HISS's by 11%) and by up to 1.3 in ZnO, though changes over 0.2 eV within a host all had the right sign. Ten widths in GaN were within 11% on average, but their order was unreliable.", "cross_sections": "Missed badly. 30 of 44 got a value. The 16 that release under three times their relaxation energy were off by a median factor of 10, and by up to 10⁵. The other 14 were off by a median factor of about 6,000, and by up to 10¹⁰ or more, nearly all too low, as were all 7 at attractive centres.", "barriers": "Missed. The cross-sections' own had a value for only 11, which missed by 0.02 eV on average, or as much as their size. Of the 16 classical barriers on the curves, 8 were under 0.1 eV, and the rest were 0.12 to 2.3 eV. So a high barrier or a small cross-section here doesn't show that the real capture is slow."}, "known_error": "A random sample, of 69 levels of 25 defects, was repeated in HSE06 in a cell about twice as large, at one k-point. In gaps over 2 eV the levels moved by 0.3% of the gap on average, the relaxation energies by 1.5% of their mean and the barriers by 5% of theirs. In narrower gaps those were 1.3%, 7% and 27%, the last mostly in a few cases. Cross-sections typically moved under twofold, but at worst by over 10⁵ (in Ge). By the later, fuller set of those repeats, about one in nine distances between the minima, and one in seven Huang–Rhys factors, moved by 10% or more. Searching 26 crossings in all coordinates changed their barriers by about 20% of their mean, and lowered 5 by over 0.1 eV. In a small cell, VASP's HSE06 repeated 172 sums of the two relaxation energies to 0.3% of their mean in the wider gaps, and to 0.5% in the narrower. In one more it ended in another electronic state, and was 55% higher. A barrier that rests on an extended curve is rough. Searching 47 defects again, with three times the random moves, found a state that was over 0.1 eV lower at 5 of their 154 stable charges (3%), all in oxides.", "definitions": "Q is the mass-weighted distance along the straight line from the higher charge's minimum (x = 0) to the lower's (x = 1). A charge's relaxation energy is its energy at the other's structure above its own minimum. Its phonon energy is from the cell's curvature along Q about that minimum, and its Huang–Rhys factor counts the phonons in its relaxation. A barrier on the curves is the least classical energy at which the two states meet, with the carrier at its band's edge. Tunnelling or a crossing off the line can make a real activation energy far lower, and a repulsive centre's field adds to it. Marcus's is (released − λ)²/4λ, for the mean relaxation energy λ, where the two are within twofold. A capture is inverted if it releases more than the final charge's relaxation energy. Light's energies are vertical ones, between the level and that band's edge. They're given where they lie in the gap and both charges keep the carrier on the defect, and don't show that it glows. A width is at half height, for a Gaussian. It takes one vibration along the line for all those in the cell, and so is narrower than they would give wherever soft and stiff ones both take part. A cross-section is for direct capture by many phonons alone, into one final structure, and is the coefficient over √(3kT/m), with the density-of-states mass. It leaves out capture through excited or hydrogen-like states, other vibrations, Auger capture and light, so a real one can be far larger. The carrier is taken to be in its band, though many oxides trap holes by themselves. A host's atom between the sites, with an empty site beside it, has sometimes just swung aside by about 1 Å, with its bonds whole. A small v is a vacancy.", "band_gap_eV": {"HSE06": 5.59, "DD-r²SCAN": 6.65, "HISS": 6.62, "r²SCAN": 4.91}, "level_above_valence_band_eV": {"HSE06": 0.19, "DD-r²SCAN": 0.53, "HISS": 0.41, "r²SCAN": 0.09}, "distance_between_the_minima_u½Å": {"HSE06": 0.9, "DD-r²SCAN": 1.02, "HISS": 1.08, "r²SCAN": 0.82}, "longest_move_of_an_atom_Å": {"HSE06": 0.07, "DD-r²SCAN": 0.09, "HISS": 0.09, "r²SCAN": 0.09}, "part_of_each_relaxation_energy_from_ions_beyond_the_cell_eV": 0.2, "states": [{"charge": 1, "net_spin_μB": 2, "structure_in_HSE06": "One Ni lies on a 4-fold site of Al, with 4 N at 1.89 to 1.93 Å.", "relaxation_is_a_rough_one_from_an_extended_curve_in": "r²SCAN", "relaxation_energy_eV": {"HSE06": 0.47, "DD-r²SCAN": 0.53, "HISS": 0.58, "r²SCAN": 0.41}, "phonon_energy_meV": {"HSE06": 54, "DD-r²SCAN": 52, "HISS": 52, "r²SCAN": 54}, "Huang_Rhys_factor": {"HSE06": 6.7, "DD-r²SCAN": 8.1, "HISS": 9.1, "r²SCAN": 5.7}}, {"charge": 0, "net_spin_μB": 3, "structure_in_HSE06": "One Ni lies on a 4-fold site of Al, with 4 N at 1.93 to 1.95 Å.", "relaxation_energy_eV": {"HSE06": 0.53, "DD-r²SCAN": 0.6, "HISS": 0.64, "r²SCAN": 0.49}, "phonon_energy_meV": {"HSE06": 59, "DD-r²SCAN": 58, "HISS": 57, "r²SCAN": 60}, "Huang_Rhys_factor": {"HSE06": 7.4, "DD-r²SCAN": 8.7, "HISS": 9.5, "r²SCAN": 6.6}}], "electron_capture": {"reaction": "Ni_Al(+1) + e⁻ → Ni_Al(0)", "centre": "attractive", "energy_released_eV": {"HSE06": 5.4, "DD-r²SCAN": 6.12, "HISS": 6.21, "r²SCAN": 4.81}, "barrier_on_the_curves_eV": {"HSE06": "over 2.5", "DD-r²SCAN": "over 2.5", "HISS": "over 2.5", "r²SCAN": "over 2.5"}, "Marcus's_barrier_eV": {"HSE06": "over 2.5", "DD-r²SCAN": "over 2.5", "HISS": "over 2.5", "r²SCAN": "over 2.5"}, "emitted_light_eV": {"HSE06": 4.87, "DD-r²SCAN": 5.52, "HISS": 5.57, "r²SCAN": 4.32}, "its_width_at_0_K_eV": {"HSE06": 0.49, "DD-r²SCAN": 0.51, "HISS": 0.52, "r²SCAN": 0.48}, "doubts_on_the_cross_section": "In HSE06 the capture releases over three times its relaxation energy, where one vibration gives far too little, and other routes usually take over. An attractive centre often captures much faster through its hydrogen-like states.", "direct_multiphonon_cross_section_at_300_K_cm²": {"HSE06": "under 1e-24", "DD-r²SCAN": "under 1e-24", "HISS": "under 1e-24", "r²SCAN": "under 1e-24"}, "in_HSE06": {"coupling_eV_per_u½Å": 0.0003, "coupling_taken_at": "Ni_Al(0)", "Sommerfeld_factor_at_300_K": 11.0}}, "hole_capture": {"reaction": "Ni_Al(0) + h⁺ → Ni_Al(+1)", "centre": "neutral", "energy_released_eV": {"HSE06": 0.19, "DD-r²SCAN": 0.53, "HISS": 0.41, "r²SCAN": 0.09}, "barrier_on_the_curves_eV": {"HSE06": 0.05, "DD-r²SCAN": 0.0, "HISS": 0.01, "r²SCAN": 0.07}, "Marcus's_barrier_eV": {"HSE06": 0.05, "DD-r²SCAN": 0.0, "HISS": 0.02, "r²SCAN": 0.07}, "absorbed_light_that_frees_the_carrier_eV": {"HSE06": 0.72, "DD-r²SCAN": 1.12, "HISS": 1.05, "r²SCAN": 0.58}, "doubts_on_the_cross_section": "With the coupling at Ni_Al(0) instead, HSE06 gives 5.7e-18 cm². A value over 2.7e-14 cm² passes what s-wave scattering allows at 300 K, so it only shows that the capture is very fast.", "direct_multiphonon_cross_section_at_300_K_cm²": {"HSE06": 1.3e-14, "DD-r²SCAN": 7.1e-14, "HISS": 4.8e-14, "r²SCAN": 5.8e-15}, "its_range_among_the_hybrids_in_decades": 0.7, "in_HSE06": {"coupling_eV_per_u½Å": 0.14, "coupling_taken_at": "Ni_Al(+1)", "Sommerfeld_factor_at_300_K": 1.0, "coefficient_at_300_K_cm³_per_s": 1.2e-07, "cross_section_cm²": {"150 K": 1.9e-14, "450 K": 1.1e-14}, "its_activation_energy_near_300_K_eV": -0.01}}, "agreement_between_methods": {"the_level_lies": {"in the gap's lower half": "HSE06, DD-r²SCAN, HISS and r²SCAN"}, "the_lower_barrier_on_the_curves_is": {"the hole's": "HSE06, DD-r²SCAN, HISS and r²SCAN"}, "the_electron's_capture_is": {"inverted": "HSE06, DD-r²SCAN, HISS and r²SCAN"}, "the_hole's_capture_is": {"not inverted": "HSE06, DD-r²SCAN, HISS and r²SCAN"}, "range_of_λ_among_the_hybrids_as_percent_of_its_mean": 20}, "atoms_in_HSE06": {"orbital_that_takes_the_carrier": "By Löwdin's projections at x = 0.5 and one k-point, which can make like atoms differ, it has 41% on N4 (mostly p), 13% on Ni1 (mostly d), 7% on N2 (mostly p), 7% on N1 (mostly p) and 6% on N3 (mostly p), and 6% on the half of the atoms that is furthest from the defect.", "bonds_and_near_distances_that_change_most_Å_from_+1_to_0": ["Al4–N4 1.943 → 1.883", "N4–Al5 1.943 → 1.883", "N4–Al6 1.942 → 1.884", "Al1–N2 1.941 → 1.896", "Al2–N1 1.940 → 1.897", "Al3–N3 1.939 → 1.896"], "columns": "atom | place at x = 0, in Å from the defect's middle | move to x = 1, in Å | moments at x = 0 and 1, in μB | Bader charges likewise", "nearest_atoms": ["Ni1 | 0.00 0.00 0.00 | 0.00 0.00 0.06 | 1.63 1.97 | 1.24 1.26", "N1 | 1.58 -0.91 -0.51 | 0.01 -0.01 -0.04 | 0.17 0.19 | -2.07 -2.18", "N2 | 0.00 1.82 -0.51 | 0.00 0.01 -0.04 | 0.16 0.19 | -2.07 -2.18", "N3 | -1.58 -0.91 -0.51 | -0.01 -0.01 -0.04 | 0.17 0.19 | -2.07 -2.18", "N4 | 0.00 0.00 1.93 | 0.00 0.00 0.07 | -0.22 0.18 | -1.85 -2.19", "Al1 | 0.00 1.80 -2.45 | 0.00 0.00 0.01 | 0.01 0.01 | 2.48 2.48", "Al2 | 1.56 -0.90 -2.45 | 0.00 0.00 0.01 | 0.01 0.01 | 2.48 2.48", "Al3 | -1.55 -0.90 -2.45 | 0.00 0.00 0.01 | 0.01 0.01 | 2.48 2.48", "Al4 | 1.60 -0.92 2.52 | -0.04 0.02 0.02 | 0.00 0.01 | 2.48 2.48", "Al5 | -1.60 -0.92 2.53 | 0.04 0.02 0.02 | 0.00 0.01 | 2.48 2.48", "Al6 | 0.00 1.85 2.53 | 0.00 -0.05 0.02 | 0.00 0.01 | 2.48 2.48"]}, "curves_in_HSE06": {"columns": "x | Q in u½Å | the cell's energy in eV above its own minimum, of Ni_Al(+1) | of Ni_Al(0). Brackets mark a point that the curve leaves out, as one charge's electrons are changing their state there or before it, and a dash one that wasn't obtained.", "points": ["-3.04 | -2.74 | 2.592 | 5.039", "-2.22 | -2.00 | 1.395 | 3.268", "-1.45 | -1.31 | 0.599 | 1.928", "-0.71 | -0.64 | 0.142 | 0.953", "0.00 | 0.00 | 0.000 | 0.333", "0.25 | 0.23 | 0.018 | 0.188", "0.50 | 0.45 | 0.070 | 0.084", "0.75 | 0.68 | 0.155 | 0.021", "1.00 | 0.90 | 0.268 | 0.000", "1.64 | 1.48 | (0.597) | 0.143", "2.32 | 2.09 | – | 0.605", "2.99 | 2.70 | – | 1.405", "3.69 | 3.33 | – | 2.606"]}, "host_crystal": {"primitive_cell_Å": ["3.1071 0.0000 0.0000", "-1.5536 2.6908 0.0000", "0.0000 0.0000 4.9789"], "supercell_matrix": [[-4, 0, 0], [1, -2, 2], [2, 5, 0]], "nearest_image_Å": 12.4, "means_over_directions_in_r²SCAN": {"optical_permittivity": 4.24, "static_permittivity": 8.23, "mean_longitudinal_optical_phonon_meV": 113}, "masses_of_one_band_and_valley_in_HSE06": {"electron": {"density_of_states": 0.3, "harmonic_mean": 0.3}, "hole": {"density_of_states": 1.6, "harmonic_mean": 0.64}}}, "run_times": ["HSE06 relaxation and search for lower electronic states in our DFT code, 3 runs (160 atoms): 19 to 30 s each on one H200.", "HSE06 in our DFT code: both charges' relaxations, the points of both curves, and the searches for lower electronic states (160 atoms): 173 s on one H200.", "HSE06 relaxation of the perfect supercell, and band edges in the primitive cell, in our DFT code (160 atoms): 16 s on one H200.", "HSE06 electron–phonon couplings with the band edges in our DFT code (160 atoms): 120 s on one H200.", "DD-r²SCAN in our DFT code: both charges' relaxations, the points of both curves, and the searches for lower electronic states (160 atoms): 201 s on one H200.", "DD-r²SCAN relaxation of the perfect supercell, and band edges in the primitive cell, in our DFT code (160 atoms): 17 s on one H200.", "HISS in our DFT code: both charges' relaxations, the points of both curves, and the searches for lower electronic states (160 atoms): 204 s on one H200.", "HISS relaxation of the perfect supercell, and band edges in the primitive cell, in our DFT code (160 atoms): 34 s on one H200.", "r²SCAN in our DFT code: both charges' relaxations, the points of both curves, and the searches for lower electronic states (160 atoms): 452 s on 32 vCPUs (Intel Xeon).", "r²SCAN relaxation of the perfect supercell, and band edges in the primitive cell, in our DFT code (160 atoms): 12 s on one H200."]}